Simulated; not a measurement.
{"series": "Ru(tmm)* → Ru(CH2C(CH)CH2)* + H* (tmm is trimethylenemethane, C4H6) on RuAl(100)", "what_changes": "the layer that covers the face", "about": "These values are gathered from the members' own records, and the series may have further members that aren't given here. A pair of members is compared in the methods that have both. The methods disagree on it if two put it in opposite orders, each by more than any stated margin, and it's otherwise too close to tell if one is within that margin. Signs are counted likewise. A percentage is null where the mean size is within the margin. Agreement between methods doesn't show that they're right.", "quantities": [{"quantity": "the top above the reactants, in eV", "methods_and_checks": ["Plane-wave PAW DFT. rev-vdW-DF2 made the structures and vibrations, from starts that learned potentials proposed, and r²SCAN+rVV10, optB88-vdW and RPBE are single points on those structures. optB88-vdW is close kin to rev-vdW-DF2, so their agreement shows little. RPBE has no dispersion, so it binds large fragments too weakly, to the slab and to each other. A star marks what is adsorbed. Energies are electronic, with no zero-point energy unless they say so. PET-MAD ran with D3 dispersion. A covered cell keeps its whole layer, and no barrier to getting through that is counted. Against 15 barriers of small molecules on Ru, Rh, Ir and NiAl, derived from measurements (three are those of functionals that match molecular beams, one of them RPBE), the mean absolute error was 0.41 eV (46% of the mean size) in rev-vdW-DF2, 0.50 (55%) in r²SCAN+rVV10, 0.35 (39%) in optB88-vdW and 0.16 (18%) in RPBE. On average rev-vdW-DF2 put the 7 from the gas 0.56 eV (77%) too low, the 5 splittings on the surface 0.29 eV (31%) too low and the 3 recombinations 0.28 eV (22%) too high. In rev-vdW-DF2, 29 differences between them of over 0.2 eV (0.87 on average) were 58% off, and 86% had the right sign. So rev-vdW-DF2 missed our pass mark (0.2 eV and 25%, with differences under 50% off and 85% right in sign). RPBE met it. Trends between faces are barely tested. No measured case had a halogen, a precursor or a large ligand, or was on Mo or a silicide. That check is of clean faces. Among spectators only two values were checked, water's binding among O on Ru and CO's barrier to burning among O on Rh (with 0.44 of a layer, against the measured 0.5), and the mean absolute error was 0.18 eV (20% of the mean size) in rev-vdW-DF2, 0.33 (37%) in r²SCAN+rVV10, 0.18 (21%) in optB88-vdW and 0.27 (30%) in RPBE. These are too few for a pass."], "members": [{"member": "none", "rev-vdW-DF2": 1.69, "r²SCAN+rVV10": 1.81, "optB88-vdW": 1.74, "RPBE": 1.77}, {"member": "tmm*, 2 in the cell, or 1.9 a nm² (tmm is trimethylenemethane, C4H6)", "note": "Its own record lists doubts.", "rev-vdW-DF2": 1.73, "r²SCAN+rVV10": 1.82, "optB88-vdW": 1.78, "RPBE": 1.86}], "agreement": {"margin": 0.05, "all methods but RPBE": {"on_each_member's_sign": {"agree": 2, "disagree": 0}, "on_each_pair's_order": {"agree": 0, "disagree": 0, "too_close_to_tell": 1}}, "all methods": {"on_each_member's_sign": {"agree": 2, "disagree": 0}, "on_each_pair's_order": {"agree": 0, "disagree": 0, "too_close_to_tell": 1}}, "r²SCAN+rVV10 against rev-vdW-DF2": {"on_each_member's_sign": {"agree": 2, "disagree": 0}, "on_each_pair's_order": {"agree": 0, "disagree": 0, "too_close_to_tell": 1}, "mean_difference": 0.105, "mean_absolute_difference_as_percent_of_the_mean_size": 6.1, "mean_absolute_difference_in_changes_between_members_as_percent_of_their_mean_size": null}, "optB88-vdW against rev-vdW-DF2": {"on_each_member's_sign": {"agree": 2, "disagree": 0}, "on_each_pair's_order": {"agree": 0, "disagree": 0, "too_close_to_tell": 1}, "mean_difference": 0.05, "mean_absolute_difference_as_percent_of_the_mean_size": 2.9, "mean_absolute_difference_in_changes_between_members_as_percent_of_their_mean_size": null}, "RPBE against rev-vdW-DF2": {"on_each_member's_sign": {"agree": 2, "disagree": 0}, "on_each_pair's_order": {"agree": 0, "disagree": 0, "too_close_to_tell": 1}, "mean_difference": 0.105, "mean_absolute_difference_as_percent_of_the_mean_size": 6.1, "mean_absolute_difference_in_changes_between_members_as_percent_of_their_mean_size": null}}}]}